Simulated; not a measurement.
{"formula": "Al2SbSe4", "space_group": "P4/nnc", "property": "relaxed structure and formation energy", "method": {"name": "r²SCAN+rVV10", "program": "dft"}, "notes": ["A learned potential took the relaxation's first steps, and DFT finished it. No distortion of lower symmetry was looked for, except any that an order of spins or orbitals brings, so the crystal may be unstable against one.", "The values with spin–orbit coupling rest on a further run, with no atom moved. All the others leave it out.", "The hull is built from a list of measured and predicted phases of these elements, in the same method. Most of those were relaxed by a learned potential and then loosely by DFT, which in a few left the potential's cell as it was.", "A label such as Al1 counts that element's sites, in the structure's order.", "The formation energy is relative to fcc Al, rhombohedral Sb and trigonal Se.", "Our list of phases has no other structure of this formula, so none was compared.", "The gap in r²SCAN+rVV10 is typically 20 to 30% too narrow, by our tests.", "With spin–orbit coupling a gap in r²SCAN+rVV10 is usually too narrow, so it needn't be nearer the real one than the gap without."], "caution": "Some of these results are doubtful; see the notes after them.", "structure": {"origin_choice": 2, "cell": {"a": 7.705, "c": 12.437}, "sites": [["Al", "4c", 0.25, 0.75, 0.75], ["Al", "4d", 0.25, 0.75, 0], ["Sb", "4e", 0.25, 0.25, 0.1278], ["Se", "16k", 0.0853, 0.5787, 0.6258]], "relaxed_in": "r²SCAN+rVV10", "before_relaxation": {"source": "a guess, made by putting other elements into another crystal's structure, and relaxing or resizing it with learned potentials", "space_group": "P4/nnc", "origin_choice": 2, "cell": {"a": 7.835, "c": 12.413}, "sites": [["Al", "4c", 0.25, 0.75, 0.75], ["Al", "4d", 0.25, 0.75, 0], ["Sb", "4e", 0.25, 0.25, 0.1285], ["Se", "16k", 0.0843, 0.5845, 0.6258]]}}, "values": {"formation_energy_eV_per_atom": -0.793, "energy_above_hull_meV_per_atom": 0, "cohesive_energy_eV_per_atom": 3.81, "band_gap_eV": 2.33, "gap_is_direct": false, "least_direct_gap_eV": 2.38, "density_g_per_cm3": 4.42, "volume_Å3_per_atom": 26.37, "magnetic_order": "none", "formation_energy_with_spin_orbit_eV_per_atom": -0.789, "band_gap_with_spin_orbit_eV": 2.16, "least_direct_gap_with_spin_orbit_eV": 2.22, "dimensions_of_bonding": 3, "is_polar": false, "nearest_neighbours_Å": {"Al–Se": 2.4, "Sb–Se": 2.9}, "neighbours": {"Al1": "4 Se at 2.40 Å [AlSe₄ tetrahedron, angles 100 to 116°]", "Al2": "4 Se at 2.41 Å [AlSe₄ tetrahedron, angles 99 to 115°]", "Sb": "4 Se at 2.90 Å and 1 Sb at 3.04 Å [SbSe₄, flat, with angles of 90 and 179°]", "Se": "2 Al at 2.40 and 2.41 Å (81° apart) and 1 Sb at 2.90 Å"}, "shortest_distances_of_other_pairs_Å": {"Al–Al": 3.11}, "lowest_mixture_of_other_formulas": [{"formula": "Al2Se3", "space_group": "Pnma", "share_of_atoms": 0.714, "formation_energy_eV_per_atom": -0.996, "structure_is_by_analogy": true}, {"formula": "Sb2Se3", "space_group": "Pnma", "share_of_atoms": 0.238, "formation_energy_eV_per_atom": -0.289, "structure_is_from": "the Materials Project"}, {"formula": "Sb", "share_of_atoms": 0.048}], "energy_above_that_mixture_meV_per_atom": -13}, "notes_on_the_results": {"notes": ["Through its 4 Se, each Al shares edges with 2 Al, and corners with 4 Sb. Through its 4 Se, Sb shares corners with 8 Al.", "The Al₂Se₃ in the mixture lies 5 meV per atom below a measured form, which is in space group Cc (COD 2310488).", "The relaxed crystal is itself among the listed phases, one built by analogy with a form of BiAl₂Se₄.", "No moments survive from a start with parallel spins.", "The band gap is indirect, from a point near k = (0.17, 0, 0.42) to a point near k = (0.17, 0.17, 0). At their nearest, the two edges' k-points lie 0.25 Å⁻¹ apart. The least direct gap lies at a point near k = (0.24, 0, 0.35). Here k is in the reciprocal axes of the conventional cell.", "Its band edges weren't searched for again with spin–orbit coupling, so its gap with that may be too wide."], "on_the_method": {"known_error": "On compounds with a large volume per atom in our tests, it missed measured formation enthalpies by 0.06 eV per atom and volumes by 1.7% on average. Its competing phases and elements may have used any of our builds. Put on one zero, their energies agreed within 0.13 meV per atom in nine of ten, but about one magnetic run in fifty ended in another state."}}, "run_times": {"relaxation_and_ground_state": ["The learned potential PET-MAD, first guess at the structure, which DFT may not use (28 atoms): 11 s on 4 vCPUs (AMD EPYC).", "r²SCAN+rVV10 single point, 2 runs (28 atoms): 10 s (75 k-points) and 15 s (18 k-points, spin-polarised) on 16 vCPUs (AMD EPYC).", "r²SCAN+rVV10 single point (28 atoms, 8 k-points): 14 s on 4 vCPUs (AMD EPYC).", "r²SCAN+rVV10 relaxation (28 atoms, 18 k-points, 6 steps): 18 s on 16 vCPUs (AMD EPYC).", "r²SCAN+rVV10 single point with band energies, 4 runs (28 atoms, 18 k-points): from 18 s (bands at 24 k-points) to 29 s (bands at 43 k-points) on 16 vCPUs (AMD EPYC), summing to 96 s.", "r²SCAN+rVV10+SOC single point with band energies (28 atoms, 8 k-points, bands at 12 k-points): 33 s on 16 vCPUs (AMD EPYC).", "Together these used 48 vCPU-minutes."]}}